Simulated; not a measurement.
{"material": "Cr(110) on PtCoO₂(01−12) (delafossite structure)", "family": "metal films on ceramics with which they would react", "design": {"metal": "Cr(110)", "substrate": "PtCoO2(01-12)"}, "interface": "Cr(110) on PtCoO₂(01−12) (delafossite structure)", "metal_structure": "bcc", "model": "A clean film on a clean face, at 0 K. It is strained to a common cell with at least six of its atoms to a layer, and never to a smaller one or a multiple of that, even where the two lattices match, so it usually meets the face at many different sites. The work of adhesion is the work to part them, or twice the metal's surface energy if that is less. The contact angle follows from it by the Young–Dupré equation.", "method": "r²SCAN+rVV10 with PAW at 450 eV, in our DFT code. The learned potential PET-MAD searched for the face's reconstruction and the film's placing, and DFT relaxed the lowest that it found, with the ceramic's lower half held and the film's outer layers rigid. There is no dipole correction. Each material's crystal and surface energy, and an insulator's band edges, were calculated once beforehand, and aren't among this design's timed runs.", "check_against_measurements": {"summary": "This method failed its check. On 45 pairs that would react, changes in the work of adhesion were 1.3 J/m² from those of liquid drops, mostly read at second hand, where 0.45 was allowed and predicting none gives 0.94. Under half of the large changes had the right sign. The drops' works were divided by 0.78, for temperature. A real drop lies on the products of its reaction, while this film lies on the unreacted crystal. The angle was not scored, and the height and any barrier are unchecked.", "properties": {}}, "known_limit": "The work to part is the strained film's, while the metal's surface energy is the unstrained one. The contact angle, the cap on the work of adhesion and any interface energy therefore mix the two, and may be biased where the strain changes the film's area by over 5%, as it does in this cell. The size of that bias wasn't calculated. There is no Hubbard U, and no spin unless the metal is a magnet, so the oxide's metal ions at the cut face may be poorly described.", "warnings": ["This method makes chromium far too magnetic, with 2.4 to 2.8 μB inside test films and a lattice constant of 2.945 Å in our DFT code, and 2.7 μB and 2.950 Å for the crystal in VASP, against a measured 0.62 μB and 2.884 Å (as quoted by Harris-Lee et al. 2021, arXiv:2103.02532). Held nonmagnetic, in cells of other strains, its surface energy was a quarter higher, and its work to part about 0.1 J/m² higher on three oxides and 1.0 higher on one nitride. So its values needn't be real chromium's.", "The pair was screened for reactions by a potential with no spin, which can miss this metal's."], "caution": "Some of these results are doubtful; see the notes after them.", "work_of_adhesion_J_per_m2": 3.48, "work_to_part_J_per_m2": 3.48, "work_to_part_before_sides_relax_J_per_m2": 3.86, "work_to_part_by_PET_MAD_J_per_m2": 3.68, "given_back_as_sides_relax_J_per_m2": {"film": 0.12, "ceramic": 0.26}, "contact_angle_degrees": 84, "metal_surface_energy_J_per_m2": 3.13, "ceramic_surface_energy_mean_of_both_faces_J_per_m2": 1.89, "first_layer_above_highest_ceramic_atom_angstrom": 1.62, "first_layer_to_nearest_ceramic_atom": {"Cr–O": {"least_angstrom": 1.9, "mean_angstrom": 2.47, "film_atoms": 8, "film_atoms_near_the_least": 4, "near_means_within_angstrom": 0.35}, "Cr–Co": {"least_angstrom": 2.44, "mean_angstrom": 2.93, "film_atoms": 8, "film_atoms_near_the_least": 4, "near_means_within_angstrom": 0.35}, "Cr–Pt": {"least_angstrom": 2.53, "mean_angstrom": 3.03, "film_atoms": 8, "film_atoms_near_the_least": 4, "near_means_within_angstrom": 0.35}}, "in_the_top_angstrom_of_a_cell_of_the_bare_face": "1 O, 1 Co and 1 Pt", "area_angstrom2": 51.8, "film_principal_strains": [0.0423, 0.0125], "angle_as_laid_between_film_shortest_in_plane_bond_and_face_shortest_repeat_degrees": 36.1, "k_mesh": [4, 3, 1], "crystals": ["PtCoO₂ is indexed in R-3m, with a = 2.811 Å, c = 17.763 Å, as DFT relaxed it. It started from the Materials Project's entry mp-19210, which PET-MAD relaxed first."], "structure_relaxed_by_PET_MAD": {"cell_angstrom": [[0.0, 6.14, 0.0], [-8.434, 0.0, 0.0], [0.0, 0.0, 26.611]], "elements": ["O", "O", "O", "Co", "Co", "Co", "Pt", "Pt", "Pt", "O", "O", "O", "O", "O", "O", "Co", "Co", "Co", "Pt", "Pt", "Pt", "O", "O", "O", "O", "O", "O", "Co", "Co", "Co", "Pt", "Pt", "Pt", "O", "O", "O", "O", "O", "O", "Co", "Co", "Co", "Pt", "Pt", "Pt", "O", "O", "O", "Cr", "Cr", "Cr", "Cr", "Cr", "Cr", "Cr", "Cr", "Cr", "Cr", "Cr", "Cr", "Cr", "Cr", "Cr", "Cr", "Cr", "Cr", "Cr", "Cr", "Cr", "Cr", "Cr", "Cr", "Cr", "Cr", "Cr", "Cr", "Cr", "Cr", "Cr", "Cr"], "positions_angstrom": [[-5.624, 3.188, 5.5], [-2.812, 3.188, 5.5], [-0.001, 3.188, 5.5], [-4.218, 4.258, 6.016], [-1.407, 4.258, 6.016], [-7.029, 4.258, 6.016], [-5.624, 1.312, 6.072], [-2.812, 1.312, 6.072], [-0.001, 1.312, 6.072], [-5.623, 5.479, 6.495], [-2.812, 5.479, 6.495], [-0.001, 5.479, 6.495], [-4.217, 3.852, 7.828], [-1.406, 3.852, 7.828], [-7.028, 3.852, 7.828], [-5.623, 5.004, 8.325], [-2.811, 5.004, 8.325], [0.0, 5.004, 8.325], [-4.217, 1.933, 8.358], [-1.405, 1.933, 8.358], [-7.028, 1.933, 8.358], [-4.217, 0.008, 8.867], [-1.406, 0.008, 8.867], [-7.028, 0.008, 8.867], [-5.62, 4.51, 10.166], [-2.813, 4.51, 10.166], [0.001, 4.501, 10.161], [-4.218, 5.659, 10.689], [-1.407, 5.648, 10.694], [-7.028, 5.648, 10.694], [-5.624, 2.579, 10.694], [-2.811, 2.579, 10.693], [-8.434, 2.559, 10.661], [-5.628, 0.661, 11.211], [-2.806, 0.661, 11.211], [-0.0, 0.65, 11.228], [-4.218, 5.148, 12.548], [-1.424, 5.111, 12.54], [-7.008, 5.112, 12.54], [-5.604, 0.101, 13.13], [-2.829, 0.098, 13.129], [0.001, 0.04, 13.14], [-4.218, 3.245, 13.166], [-1.382, 3.193, 13.06], [-7.055, 3.196, 13.062], [-4.217, 1.282, 13.588], [-1.371, 1.218, 13.711], [-7.065, 1.221, 13.714], [-2.056, 6.499, 15.371], [-6.384, 6.488, 15.368], [-2.275, 9.673, 15.334], [-6.161, 9.672, 15.334], [-4.215, 7.949, 15.367], [-0.001, 7.859, 15.241], [-4.221, 5.082, 15.242], [0.0, 4.706, 15.195], [-4.221, 6.482, 17.139], [-0.004, 6.463, 17.096], [-4.221, 9.636, 17.185], [-0.003, 9.491, 17.077], [-2.111, 8.092, 17.109], [-6.329, 8.086, 17.109], [-2.102, 4.965, 17.121], [-6.341, 4.961, 17.121], [-2.115, 6.504, 19.028], [-6.332, 6.504, 19.028], [-2.115, 9.574, 19.028], [-6.332, 9.574, 19.028], [-4.223, 8.039, 19.028], [-0.006, 8.039, 19.028], [-4.223, 4.97, 19.028], [-0.006, 4.97, 19.028], [-4.223, 6.504, 21.111], [-0.006, 6.504, 21.111], [-4.223, 9.574, 21.111], [-0.006, 9.574, 21.111], [-2.115, 8.039, 21.111], [-6.332, 8.039, 21.111], [-2.115, 4.97, 21.111], [-6.332, 4.97, 21.111]]}, "structure_relaxed_by_DFT": {"cell_angstrom": [[0.0, 6.14, 0.0], [-8.434, 0.0, 0.0], [0.0, 0.0, 26.611]], "elements": ["O", "O", "O", "Co", "Co", "Co", "Pt", "Pt", "Pt", "O", "O", "O", "O", "O", "O", "Co", "Co", "Co", "Pt", "Pt", "Pt", "O", "O", "O", "O", "O", "O", "Co", "Co", "Co", "Pt", "Pt", "Pt", "O", "O", "O", "O", "O", "O", "Co", "Co", "Co", "Pt", "Pt", "Pt", "O", "O", "O", "Cr", "Cr", "Cr", "Cr", "Cr", "Cr", "Cr", "Cr", "Cr", "Cr", "Cr", "Cr", "Cr", "Cr", "Cr", "Cr", "Cr", "Cr", "Cr", "Cr", "Cr", "Cr", "Cr", "Cr", "Cr", "Cr", "Cr", "Cr", "Cr", "Cr", "Cr", "Cr"], "positions_angstrom": [[-5.624, 3.188, 5.5], [-2.812, 3.188, 5.5], [-0.001, 3.188, 5.5], [-4.218, 4.258, 6.016], [-1.407, 4.258, 6.016], [-7.029, 4.258, 6.016], [-5.624, 1.312, 6.072], [-2.812, 1.312, 6.072], [-0.001, 1.312, 6.072], [-5.623, 5.479, 6.495], [-2.812, 5.479, 6.495], [-0.001, 5.479, 6.495], [-4.217, 3.852, 7.828], [-1.406, 3.852, 7.828], [-7.028, 3.852, 7.828], [-5.623, 5.004, 8.325], [-2.811, 5.004, 8.325], [0.0, 5.004, 8.325], [-4.217, 1.933, 8.358], [-1.405, 1.933, 8.358], [-7.028, 1.933, 8.358], [-4.217, 0.008, 8.867], [-1.406, 0.008, 8.867], [-7.028, 0.008, 8.867], [-5.618, 4.512, 10.168], [-2.816, 4.512, 10.168], [0.0, 4.502, 10.16], [-4.217, 5.665, 10.696], [-1.403, 5.653, 10.696], [-7.031, 5.653, 10.696], [-5.621, 2.581, 10.688], [-2.813, 2.581, 10.688], [-8.434, 2.559, 10.648], [-5.633, 0.665, 11.205], [-2.801, 0.665, 11.205], [-0.0, 0.654, 11.193], [-4.217, 5.167, 12.534], [-1.418, 5.132, 12.526], [-7.016, 5.133, 12.526], [-5.602, 0.126, 13.129], [-2.832, 0.125, 13.129], [-0.0, 0.072, 13.154], [-4.217, 3.243, 13.073], [-1.374, 3.207, 13.039], [-7.06, 3.207, 13.039], [-4.217, 1.313, 13.56], [-1.368, 1.244, 13.737], [-7.066, 1.244, 13.737], [-2.082, 6.492, 15.438], [-6.353, 6.492, 15.438], [-2.257, 9.575, 15.404], [-6.179, 9.575, 15.404], [-4.218, 7.916, 15.401], [-0.001, 7.95, 15.273], [-4.218, 5.079, 15.265], [-0.001, 4.705, 15.226], [-4.218, 6.452, 17.452], [-0.001, 6.462, 17.415], [-4.218, 9.555, 17.463], [-0.001, 9.519, 17.399], [-2.104, 8.015, 17.438], [-6.332, 8.015, 17.438], [-2.111, 4.933, 17.418], [-6.325, 4.933, 17.418], [-2.11, 6.47, 19.502], [-6.326, 6.47, 19.502], [-2.11, 9.54, 19.502], [-6.326, 9.54, 19.502], [-4.218, 8.005, 19.502], [-0.001, 8.005, 19.502], [-4.218, 4.935, 19.502], [-0.001, 4.935, 19.502], [-4.218, 6.47, 21.584], [-0.001, 6.47, 21.584], [-4.218, 9.54, 21.584], [-0.001, 9.54, 21.584], [-2.11, 8.005, 21.584], [-6.326, 8.005, 21.584], [-2.11, 4.935, 21.584], [-6.326, 4.935, 21.584]]}, "notes_on_the_results": {"warnings": ["Some of the ceramic's atoms have moments in the joined cell, so its bare slab was relaxed with spin too, from those moments. That lowered it by 0.07 J/m², with moments that ended at up to 0.07 μB. The work to part allows for this, though only roughly, since the two cells' moments needn't be arranged alike. The ceramic's surface energy doesn't.", "By PET-MAD's energies of known phases, these two would react, by 0.20 eV an atom. This is their contact before any new phase has grown."]}, "run_times": ["search of a film's placings with PET-MAD (80 atoms): 43 s on 16 vCPUs (AMD EPYC).", "r²SCAN+rVV10 relaxation of a slab in our DFT code, 8 runs (32 to 80 atoms): 32 to 4,182 s each on 16 vCPUs (AMD EPYC, Intel Xeon)."]}